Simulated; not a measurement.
{"material": "amorphous Ti₅₂La₄₈ oxide", "family": "optical oxide films and glasses", "design": {"base": "Ti", "second": "La", "second_percent": 48, "third": null, "third_percent": 0, "fourth": null, "fourth_percent": 0}, "nominal_atomic_percent": {"La": 17.39, "O": 63.77, "Ti": 18.84}, "method": "One cell of this glass, which learned potentials quenched from the melt and DFT then relaxed. One cell's values scatter about the glass's. Springs kept the hot anions from pairing. So fast a quench leaves more disorder than a real glass has, and the composition may really crystallise or unmix. VASP then calculated the cells in r²SCAN+rVV10 at one k-point, without spin. A cell counts as relaxed if no force is over 0.15 eV/Å. A learned potential proposes how the ions follow a strain or a field, and directions in which it slides are pinned. That can leave one cell's modulus a fifth too high. The moduli are Voigt's averages, an upper bound. Neighbours are counted within 1.32 times the cation's usual distance to its three nearest anions, and their means are over the cations. The mean bond length averages each kind of bond's median. The formation energy is from the elements' crystals and molecules, whose runs had their own cutoff and k-meshes, with no correction. The electrons' responses are plain r²SCAN's. The spectrum is of independent electrons on a finer mesh, with the empty bands raised by HSE06's shift. Tauc's line is fitted where α is 30,000 to 200,000 per cm, and no gap is given where it ends well below the cells' lowest transitions. The index is at 633 nm, from ε∞ in a finite field, with that spectrum's dispersion.", "check_against_measurements": {"summary": "Against measurements on dense films and bulk glasses of oxides and oxynitrides, this method's mean error, and its root-mean-square error in a change, were: density 1% low and 5% (45 cases); Young's modulus 18% low and 21% (29 cases); index 1% high and 3% (34 cases); dielectric constant κ 3% low and 37% (76 cases); Tauc gap 13% low and 23% (31 cases, and 1 with no value). Over amorphous materials of all sorts, they were 1% high and 2% for 50 bond lengths, and 1% high and 13% for 53 coordination numbers. No formation energy or thermal conductivity was compared.", "properties": {"density": {"bar": "met", "least_change_taken_as_resolved": "12%"}, "Young's modulus": {"bar": "missed, with an error in a change of 21% (23% among films), against a bar of 11% and 64% for predicting no change", "least_change_taken_as_resolved": "26%"}, "refractive index": {"bar": "missed, with an error in a change of 4.1% among films, against a bar of 3.5% and 19% for predicting no change", "least_change_taken_as_resolved": "7%"}, "dielectric constant κ": {"bar": "missed, with an error in a change of 37% (45% among films), against a bar of 15% and 90% for predicting no change", "least_change_taken_as_resolved": "57%"}, "Tauc gap": {"bar": "missed, with an error in a change of 23%, against a bar of 9% and 39% for predicting no change", "least_change_taken_as_resolved": "26%"}, "mean bond length": {"bar": "missed, with an error in a change of 2.7% among films, against a bar of 2% and 22% for predicting no change", "least_change_taken_as_resolved": "4%"}, "mean coordination number": {"bar": "missed, with an error in a change of 13% (15% among films), against a bar of 10% and 69% for predicting no change", "least_change_taken_as_resolved": "17%"}}}, "known_limit": "In the comparison with measurements, five of nine films with much La or Zr had a calculated κ of 1.6 to 1.8 times the measured one, though two of LaLuO₃ had a third too little. So a rise in κ that comes from adding either may not be real.", "atoms_in_the_cell": {"La": 18, "O": 65, "Ti": 19}, "density_g_per_cm3": 5.288, "youngs_modulus_gpa": 86.829, "mean_coordination": 6.459, "mean_bond_length_angstrom": 2.254, "formation_energy_ev_per_atom": -3.594, "static_dielectric_constant": 26.447, "refractive_index": 2.181, "tauc_gap_ev": 4.413, "bulk_modulus_gpa": 99.584, "shear_modulus_gpa": 32.048, "electronic_dielectric_constant": 4.556, "hse06_gap_between_levels_at_gamma_ev": 4.505, "failures": [], "structure_from_the_learned_potential": {"cubic_cell_side_angstrom": 11.264, "positions_angstrom": {"La": [[1.572, 7.855, 4.556], [1.432, 7.296, 0.743], [2.196, 0.824, 8.65], [10.272, 10.656, 10.247], [4.393, 8.474, 9.819], [5.175, 9.799, 2.291], [9.83, 6.994, 6.71], [6.239, 1.345, 4.56], [2.375, 0.907, 4.002], [3.13, 4.738, 9.457], [4.405, 2.251, 1.345], [4.231, 5.07, 4.196], [9.769, 3.096, 8.329], [5.023, 9.631, 6.184], [10.283, 2.89, 4.083], [10.617, 10.208, 2.956], [9.032, 4.527, 0.664], [6.985, 5.905, 8.71]], "O": [[9.513, 6.115, 8.912], [10.823, 0.974, 8.424], [8.071, 10.761, 9.35], [2.622, 10.126, 9.899], [8.947, 2.539, 2.038], [1.032, 7.569, 6.891], [3.248, 8.877, 7.591], [7.643, 7.724, 7.034], [8.464, 4.79, 6.853], [1.579, 9.961, 3.941], [4.451, 2.521, 3.729], [2.485, 2.695, 10.326], [5.144, 1.358, 10.44], [0.459, 3.95, 7.316], [9.127, 8.605, 11.13], [5.766, 3.529, 6.153], [0.416, 8.323, 9.881], [2.475, 6.958, 9.027], [4.589, 10.825, 4.266], [1.72, 3.549, 4.557], [10.077, 10.123, 5.672], [5.341, 3.932, 9.046], [10.967, 4.763, 2.496], [0.714, 9.694, 0.952], [9.552, 8.813, 8.461], [2.874, 5.14, 6.585], [9.816, 1.758, 6.199], [6.327, 0.821, 2.157], [7.655, 1.506, 10.982], [10.815, 5.997, 4.841], [3.259, 0.164, 1.672], [5.567, 10.247, 8.6], [1.634, 4.855, 0.533], [1.703, 2.618, 1.909], [2.247, 6.057, 3.034], [1.343, 1.35, 6.319], [5.533, 6.614, 2.539], [4.862, 6.659, 7.96], [8.2, 10.95, 3.863], [10.748, 3.151, 10.689], [6.657, 1.802, 8.457], [10.537, 6.361, 0.175], [8.447, 5.937, 2.679], [7.233, 8.483, 1.971], [6.112, 9.869, 11.24], [0.846, 10.258, 7.706], [3.232, 2.827, 7.692], [0.025, 0.98, 3.699], [6.57, 5.853, 4.759], [7.36, 10.309, 6.533], [8.011, 3.936, 9.759], [4.807, 0.942, 6.637], [9.345, 11.107, 1.141], [7.135, 6.414, 0.134], [6.508, 8.71, 4.435], [4.393, 6.209, 10.95], [11.257, 7.741, 2.672], [8.97, 7.927, 4.275], [7.904, 3.176, 4.461], [3.762, 7.418, 5.398], [6.187, 3.836, 0.504], [4.072, 4.526, 1.888], [3.319, 8.862, 0.83], [1.013, 0.718, 10.98], [6.92, 8.129, 9.494]], "Ti": [[5.388, 5.528, 1.004], [5.143, 2.448, 7.526], [10.923, 0.412, 6.588], [10.117, 6.478, 3.292], [6.536, 2.86, 10.087], [3.301, 6.875, 7.132], [10.093, 7.391, 10.045], [7.142, 7.251, 3.464], [7.4, 8.268, 0.156], [6.356, 11.254, 9.865], [8.285, 9.678, 5.068], [1.037, 2.524, 0.117], [8.07, 1.086, 1.434], [1.55, 4.499, 2.287], [1.863, 3.471, 6.391], [7.791, 9.219, 8.164], [2.262, 10.434, 0.469], [7.291, 4.403, 5.552], [1.466, 8.686, 8.282]]}}, "structure_relaxed_by_dft": {"cubic_cell_side_angstrom": 11.18, "positions_angstrom": {"La": [[1.583, 7.804, 4.532], [1.431, 7.183, 0.799], [2.128, 0.869, 8.574], [10.248, 10.6, 10.111], [4.36, 8.409, 9.729], [5.109, 9.708, 2.281], [9.741, 7.009, 6.634], [6.21, 1.301, 4.596], [2.45, 0.888, 4.027], [3.052, 4.677, 9.447], [4.412, 2.219, 1.33], [4.182, 5.025, 4.173], [9.718, 3.011, 8.266], [5.018, 9.487, 6.141], [10.192, 2.878, 4.124], [10.535, 10.052, 2.919], [8.959, 4.438, 0.68], [6.955, 5.873, 8.669]], "O": [[9.435, 6.108, 8.806], [10.898, 1.004, 8.344], [8.066, 10.82, 9.221], [2.559, 10.034, 9.773], [8.949, 2.453, 2.094], [0.969, 7.499, 6.804], [3.221, 8.828, 7.492], [7.573, 7.916, 6.812], [8.345, 4.782, 6.843], [1.633, 9.852, 3.769], [4.39, 2.477, 3.733], [2.533, 2.634, 10.374], [5.09, 1.352, 10.293], [0.475, 3.958, 7.281], [9.096, 8.557, 11.074], [5.69, 3.498, 6.113], [0.438, 8.248, 9.76], [2.48, 6.896, 8.883], [4.526, 10.745, 4.27], [1.674, 3.6, 4.468], [9.985, 9.916, 5.6], [5.306, 3.946, 9.036], [10.834, 4.706, 2.483], [0.699, 9.56, 0.926], [9.475, 8.809, 8.403], [2.929, 5.091, 6.469], [9.677, 1.725, 6.193], [6.259, 0.796, 2.184], [7.57, 1.494, 10.987], [10.52, 5.746, 4.842], [3.249, 0.158, 1.634], [5.638, 10.13, 8.499], [1.601, 4.703, 0.595], [1.493, 2.482, 2.032], [2.196, 6.013, 3.006], [1.478, 1.473, 6.276], [5.448, 6.601, 2.503], [4.91, 6.694, 7.84], [8.186, 10.886, 3.744], [10.662, 3.092, 10.616], [6.666, 1.842, 8.386], [10.471, 6.285, 0.158], [8.319, 5.857, 2.61], [7.185, 8.421, 1.938], [6.088, 9.812, 11.141], [0.857, 10.191, 7.432], [3.203, 2.889, 7.717], [11.152, 0.781, 4.284], [6.498, 5.835, 4.724], [7.281, 10.452, 6.36], [7.99, 3.913, 9.7], [4.693, 0.942, 6.661], [9.332, 11.006, 1.124], [7.056, 6.378, 0.086], [6.453, 8.689, 4.355], [4.308, 6.18, 10.871], [11.151, 7.652, 2.704], [8.885, 7.833, 4.191], [7.841, 3.153, 4.447], [3.752, 7.379, 5.311], [6.185, 3.823, 0.535], [4.035, 4.474, 1.859], [3.307, 8.774, 0.789], [1.012, 0.691, 10.956], [6.957, 8.104, 9.38]], "Ti": [[5.337, 5.494, 0.991], [5.081, 2.445, 7.523], [10.889, 0.396, 6.251], [9.96, 6.391, 3.292], [6.519, 2.864, 10.02], [3.314, 6.8, 7.065], [10.034, 7.348, 9.962], [7.072, 7.185, 3.415], [7.361, 8.226, 0.13], [6.336, 0.027, 9.792], [8.171, 9.625, 5.003], [1.02, 2.502, 0.187], [8.033, 1.013, 1.508], [1.484, 4.397, 2.384], [1.847, 3.441, 6.338], [7.728, 9.271, 8.072], [2.234, 10.337, 0.446], [7.208, 4.383, 5.531], [1.45, 8.666, 8.15]]}}, "run_times": ["melt and quench on the learned potential PET-MAD-S 1.6 (with VASP's single points, to correct its pressure), 6 runs (97 to 102 atoms): 6,020 to 8,951 s each on 4 vCPUs (AMD EPYC).", "r²SCAN+rVV10 relaxation in VASP, 6 runs (97 to 102 atoms): 563 to 2,017 s each on 16 vCPUs (AMD EPYC, Intel Xeon).", "r²SCAN response to a field in VASP, 4 runs (97 to 102 atoms): 1,584 to 3,946 s each on 16 vCPUs (AMD EPYC, Intel Xeon).", "r²SCAN+rVV10 force constants in VASP, 4 runs (97 to 102 atoms): 1,039 to 2,282 s each on 16 vCPUs (AMD EPYC, Intel Xeon).", "r²SCAN+rVV10 elastic constants in VASP, 6 runs (97 to 102 atoms): 1,428 to 3,357 s each on 16 vCPUs (AMD EPYC, Intel Xeon).", "HSE06 levels in VASP, 4 runs (97 to 102 atoms): 513 to 667 s each on 16 vCPUs (AMD EPYC, Intel Xeon).", "r²SCAN optical spectrum in VASP, 4 runs (97 to 102 atoms): 1,009 to 3,195 s each on 16 vCPUs (AMD EPYC, Intel Xeon).", "r²SCAN response to a field in VASP (again, by damped steps, as the Born charges had missed their sum rule) (97 atoms): 1,654 s on 16 vCPUs (Intel Xeon)."]}